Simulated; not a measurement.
{"formula": "SmCrO3", "space_group": "Pnma", "property": "relaxed structure and ground state", "method": {"name": "r²SCANh", "program": "our DFT code", "in_general": "The crystal is relaxed with density functional theory in our DFT code, a plane-wave PAW code, using r²SCANh, a hybrid of r²SCAN with a tenth of exact exchange, with spin. DFT starts from a learned potential's guess (PET-MAD or PET-OMat) where that lies near the starting structure, and from the starting structure too where the guess goes far. A few collinear magnetic orders are tried wherever a moment survives, and the relaxation keeps the starting symmetry unless such an order lowers it. All this is at 0 K, for perfectly ordered crystals, without zero-point energy, spin–orbit coupling, a Hubbard U or long-range dispersion forces. Here r²SCAN relaxes each crystal first and searches its magnetic orders. r²SCANh then relaxes it again on a coarser k-mesh, and its energy is corrected to the usual mesh by the change that r²SCAN shows between the two. That leaves an error of about 2 meV per atom in an insulator, and up to 20 in a metal. Where both functionals give a crystal no moments and a gap of over 0.15 eV, and r²SCAN shows that the coarser mesh displaces its structure, that is corrected in the same way.", "caveats": ["Sm's empty 4f level may really lie below the conduction band, and narrow the gap.", "Holding 4f in the core can leave false steps in formation energy against La and Lu, which keep it in the valence. We haven't measured them in r²SCANh. A frozen 4f shell overstates the lanthanides' contraction. In our r²SCAN tests against measured cells, insulators' volumes were typically 2% too large with Pr or Nd and 1 to 2% too small with Dy to Tm, against 0.5% too large with Y, La or Lu.", "Our PAW files hold the 4f electrons of Sm in the core, as those of a trivalent ion, so its 4f moments and levels are left out unless a method treats that shell by name."]}, "notes": ["Sm is calculated as trivalent, with its 4f electrons held in the core, so their moment and levels are left out. Its PAW file is pslibrary's, regenerated by Quantum ESPRESSO 7.5's atomic code with an added f projector that was set by agreement with VASP."], "values": {"volume_Å3_per_atom": 11.23, "density_g_per_cm3": 7.4, "band_gap_eV": 3.88, "least_direct_gap_eV": 3.95, "magnetic_order_without_4f_moments": "antiferromagnetic", "net_spin_moment_without_4f_moments_μB_per_formula_unit": 0.0, "largest_atomic_spin_moment_without_4f_moments_μB": 2.38}, "structure": {"cell": {"a": 5.517, "b": 7.627, "c": 5.338}, "sites": [["Sm", "4c", 0.0559, 0.25, 0.4865], ["Cr", "4a", 0, 0, 0], ["O", "4c", 0.4756, 0.25, 0.5892], ["O", "8d", 0.2053, 0.5469, 0.7031]], "relaxed_in": "r²SCANh", "starting_structure": "a calculated one from the Materials Project", "before_relaxation": {"space_group": "Pnma", "cell": {"a": 5.547, "b": 7.654, "c": 5.352}, "sites": [["Sm", "4c", 0.058, 0.25, 0.4856], ["Cr", "4a", 0, 0, 0], ["O", "4c", 0.474, 0.25, 0.5926], ["O", "8d", 0.2038, 0.5486, 0.7014]]}}, "notes_on_the_results": {"notes": ["Relaxed SmCrO₃: space group Pnma, 20 atoms in the primitive cell, 11.23 Å³ per atom, 7.40 g/cm³", "Neighbours: Sm has 8 O at 2.31 to 2.67 Å [1 more O at 3.10 Å]. Cr has 6 O (2 at 1.97, 2 at 1.98 and 2 at 1.99 Å) [CrO₆ octahedron]. O1 has 2 Cr at 1.97 Å (151° apart) and 2 Sm at 2.31 and 2.38 Å. O2 has 2 Cr at 1.98 and 1.99 Å (151° apart) and 3 Sm (1 at 2.35, 1 at 2.53 and 1 at 2.67 Å). The shortest Sm–Cr distance is 3.11 Å, Sm–Sm 3.74 Å and Cr–Cr 3.81 Å.", "Formation energy: −3.244 eV per atom, from rhombohedral Sm (space group R-3m), antiferromagnetic bcc Cr (space group Im-3m) and O₂ molecules.", "Holding 4f in the core can leave false steps in formation energy against La and Lu, which keep it in the valence. We haven't measured them in r²SCANh. A frozen 4f shell overstates the lanthanides' contraction. In our r²SCAN tests against measured cells, insulators' volumes were typically 2% too large with Pr or Nd and 1 to 2% too small with Dy to Tm, against 0.5% too large with Y, La or Lu. Sm's empty 4f level may really lie below the conduction band, and narrow the gap.", "Magnetism: antiferromagnetic, with no net moment. Spins are opposed in all of the Cr–Cr pairs at 3.81 Å and in all at 3.84 Å. The spins form alternating (110) layers, 2.2 Å apart. The pairs that O bridges at over 140° are Cr–O–Cr at 3.81 Å (151°) and 3.84 Å (151°), all opposed. The moments within atomic spheres, whose radii are about 0.4 of each atom's shortest bond and so grow with it, are Cr ±2.38 μB. Sm's 4f moment is left out, since its 4f electrons are held in the core. r²SCAN searched the magnetic orders from 18 collinear starts, and its best with opposed spins was then relaxed in r²SCANh, as were parallel spins. In r²SCANh it lies 41 meV per Cr below them. In r²SCAN itself, the best order with opposed spins lies 48 meV per Cr below parallel spins.", "r²SCAN had relaxed the crystal to 11.28 Å³ per atom.", "Band gap (r²SCANh): 3.88 eV, indirect, from the zone-boundary point k = (0.5, 0, 0.5) to Γ. The least direct gap is 3.95 eV, at the zone-boundary point k = (0.5, 0, 0.5). On this structure r²SCAN's gap is 2.50 eV, and its least direct gap is 2.55 eV. Here k is in the reciprocal axes of the conventional cell."]}, "run_times": {"this_calculation": ["The learned potential PET-OMat, first guess at the structure, which DFT may not use (20 atoms): 10 s on 4 vCPUs (AMD EPYC).", "Our DFT code, r²SCAN single point, 19 runs: from 8 s (20 atoms, 36 k-points, light settings) to 46 s (40 atoms, 18 k-points, spin-polarised, light settings) on 4 vCPUs, summing to 7.4 min.", "Our DFT code, r²SCAN single point, 9 runs (spin-polarised): from 12 s (40 atoms, 16 k-points, light settings) to 26 s (20 atoms, 36 k-points, light settings) on 16 vCPUs, summing to 2.4 min.", "Our DFT code, r²SCAN relaxation, 2 runs (20 atoms, 36 k-points, spin-polarised, 5 steps): 11 to 14 s each on 16 vCPUs (AMD EPYC).", "Our DFT code, r²SCANh single point, 4 runs (20 atoms, 24 k-points, spin-polarised): 1.7 to 3.6 min each on 16 vCPUs, summing to 9.0 min.", "Our DFT code, PBEsol+U single point, 2 runs (20 atoms, 18 k-points, spin-polarised): 17 to 18 s each on 4 vCPUs (Intel Xeon).", "Our DFT code, r²SCANh relaxation, 2 runs (20 atoms, 24 k-points, spin-polarised, 4 steps): 5.8 to 7.0 min each on 16 vCPUs.", "Our DFT code, r²SCAN single point with band energies, 2 runs (20 atoms, 200 k-points, spin-polarised): 20 s (bands at 101 k-points) and 24 s (bands at 51 k-points) on 16 vCPUs.", "Our DFT code, r²SCANh single point with band energies (20 atoms, 32 k-points, bands at 3 k-points, spin-polarised): 4.7 min on 16 vCPUs (Intel Xeon).", "Together these used 8.6 vCPU-hours."]}}